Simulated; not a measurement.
{"formula": "NaNb2PS10", "space_group": "C2/c", "property": "Bader charges", "method": {"name": "r²SCAN+rVV10, with Bader's analysis of the density", "program": "our DFT code", "known_error": "In our tests on over 100 crystals, our DFT code's and VASP's mean charges of an element differed by 0.01 e in the median, and by about 0.3 e at most, in perchlorates, where our DFT code's match a calculation with all the electrons."}, "notes": ["Sites are numbered by element in the order of the structure's list, and are given only where an element's atoms differ by 0.05 e or more.", "A Bader charge is not an oxidation state: in a salt it's usually smaller, and in an alloy it also counts how the atoms share the space.", "Our own script averages the atoms' charges, and gives any maximum of the density on a bond between two like atoms of a non-metal or metalloid to those atoms.", "The remaining notes are on the crystal's structure and ground state.", "The gap in r²SCAN+rVV10 is typically 20 to 30% too narrow, by our tests."], "values": {"mean_charges_e": {"Na": 0.88, "Nb": 1.71, "P": 1.68, "S": -0.6}, "charges_of_unlike_sites_e": {"S1": -1.02, "S2": -0.47, "S3": -0.47, "S4": -0.82, "S5": -0.83, "S6": -0.83, "S7": -0.41, "S8": -0.43, "S9": -0.35, "S10": -0.36}, "mean_basin_volumes_Å3": {"Na": 10.1, "Nb": 12.2, "P": 9.8, "S": 26.7}}, "structure": {"cell": {"a": 24.829, "b": 7.773, "c": 12.921, "beta": 91.41}, "sites": [["Na", "8f", 0.0576, 0.0038, 0.115], ["Nb", "8f", 0.1413, 0.4332, 0.2218], ["Nb", "8f", 0.1418, 0.44, 0.5132], ["P", "8f", 0.1037, 0.1039, 0.3697], ["S", "8f", 0.0512, 0.0904, 0.8717], ["S", "8f", 0.0678, 0.3858, 0.6473], ["S", "8f", 0.0685, 0.3778, 0.0784], ["S", "8f", 0.0702, 0.3488, 0.3648], ["S", "8f", 0.1489, 0.1017, 0.2393], ["S", "8f", 0.1508, 0.1093, 0.5018], ["S", "8f", 0.1579, 0.3474, 0.8666], ["S", "8f", 0.2112, 0.451, 0.3708], ["S", "8f", 0.2126, 0.3688, 0.097], ["S", "8f", 0.2132, 0.3834, 0.6445]], "relaxed_in": "r²SCAN+rVV10", "starting_structure": "a calculated one from the Materials Project"}, "ground_state": {"method": "r²SCAN+rVV10", "program": "our DFT code", "energy_above_hull_meV_per_atom": 0, "magnetic_order": "none"}, "run_times": {"this_property": ["Our DFT code, r²SCAN+rVV10 single point with Bader charges (56 atoms, 36 k-points): 67 s on 16 vCPUs (AMD EPYC)."]}}